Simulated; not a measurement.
{"formula": "C12H11BrO4", "space_group": "P-1", "property": "band gap", "method": {"name": "HSE06, without phonons or spin–orbit coupling, but for the values that name the coupling", "program": "dft", "known_error": ""}, "values": {"band_gap_eV": 2.77, "gap_type": "direct", "valence_top_at": "Γ", "conduction_bottom_at": "Γ", "least_direct_gap_eV": 2.77, "band_gap_with_spin_orbit_eV": 2.77}, "structure": {"cell": {"a": 6.396, "b": 8.841, "c": 9.649, "alpha": 92.96, "beta": 86.37, "gamma": 98.73}, "sites": [["C", "2i", 0.0202, 0.1658, 0.3542], ["C", "2i", 0.0321, 0.0448, 0.82], ["C", "2i", 0.0931, 0.9081, 0.757], ["C", "2i", 0.1343, 0.9008, 0.2322], ["C", "2i", 0.1865, 0.1059, 0.4075], ["C", "2i", 0.2047, 0.4249, 0.0575], ["C", "2i", 0.2403, 0.9724, 0.3445], ["C", "2i", 0.2675, 0.8557, 0.8182], ["C", "2i", 0.3797, 0.6523, 0.6479], ["C", "2i", 0.392, 0.7669, 0.2745], ["C", "2i", 0.3876, 0.7444, 0.7792], ["C", "2i", 0.4497, 0.2745, 0.1234], ["H", "2i", 0.0154, 0.7256, 0.6014], ["H", "2i", 0.0699, 0.3337, 0.0682], ["H", "2i", 0.1155, 0.1023, 0.9068], ["H", "2i", 0.1576, 0.5349, 0.0887], ["H", "2i", 0.2692, 0.1612, 0.4952], ["H", "2i", 0.2706, 0.4241, 0.9506], ["H", "2i", 0.3142, 0.9186, 0.914], ["H", "2i", 0.3246, 0.7108, 0.5643], ["H", "2i", 0.3622, 0.6588, 0.3278], ["H", "2i", 0.4711, 0.3875, 0.3827], ["H", "2i", 0.5414, 0.779, 0.2121], ["O", "2i", 0.2218, 0.7746, 0.1871], ["O", "2i", 0.3636, 0.4033, 0.1511], ["O", "2i", 0.3952, 0.893, 0.376], ["O", "2i", 0.397, 0.1858, 0.0269], ["Br", "2i", 0.1759, 0.454, 0.6582]], "relaxed_in": "r²SCAN+rVV10", "starting_structure": "a measured one from the Crystallography Open Database"}, "ground_state": {"method": "r²SCAN+rVV10", "program": "dft", "energy_above_hull_meV_per_atom": 271, "band_gap_eV": 2.06, "magnetic_order": "none"}, "notes_on_the_results": {"notes": ["Spin–orbit coupling doesn't change the gap in r²SCAN on this structure, and so is taken not to change HSE06's.", "The remaining notes are on the crystal's structure and ground state.", "Its volume ends 8% smaller than in the measured structure from which it began. The calculation leaves out thermal and zero-point expansion."]}, "run_times": {"this_property": ["HSE06 single point with band energies (56 atoms, 24 k-points, bands at 4 k-points): 58 s on 32 vCPUs (Intel Xeon).", "r²SCAN single point, 2 runs (56 atoms): 5 s (24 k-points) and 16 s (80 k-points) on 16 vCPUs (AMD EPYC).", "r²SCAN single point with band energies, 2 runs (56 atoms, 24 k-points): 6 s (bands at 7 k-points) and 17 s (bands at 84 k-points) on 16 vCPUs (AMD EPYC).", "r²SCAN+SOC single point with band energies (56 atoms, 24 k-points, with a search for the band edges over many further k-points): 15 s on 16 vCPUs (AMD EPYC).", "Together these used 47 vCPU-minutes.", "Of these, the runs added for a study of the band edges with spin–orbit coupling (methods run: r²SCAN, r²SCAN+SOC) used 16 vCPU-minutes.", "A calculation may also rest on runs that weren't added for it."]}}